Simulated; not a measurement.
{"formula": "BaMnSn2F8", "space_group": "P-1", "property": "phonon spectrum", "method": {"name": "harmonic phonons by finite displacements in r²SCAN+U+rVV10", "program": "Our DFT code for the forces and phonopy 4.13 for the dynamical matrices, with our own scripts for the force constants, their interpolation and the sums", "known_error": "In our tests of r²SCAN, 11 of 136 crystals with a measured structure had an imaginary mode, and in 7 crystals whose lowest mode was at 20i to 73i cm⁻¹, VASP's lay within 9 cm⁻¹ of it. Those tests had phonopy's usual interpolation, and not this one, which hasn't been tested against measurement. It's least sure for the softest sound waves, which it can make too stiff or too soft, above all in layers, chains or molecules."}, "notes": ["The force constants are from frozen waves at 8 distinct wavevectors, on a superlattice that is at least 8 Å across.", "The LO–TO splitting is from Born charges and ε∞ found by perturbation theory in our DFT code with PBEsol+U, on the crystal as relaxed in PBEsol+U, with a U of 3.9 eV on Mn, so the longitudinal modes and the highest frequency are less sure than the rest.", "The optical frequencies at Γ are without the shift of the longitudinal modes.", "The zone's boundary is listed only where a wave doubles the cell.", "A negative frequency is an imaginary one.", "Wavevectors q are in the reciprocal axes of the conventional cell.", "The values leave out spin–orbit coupling.", "The remaining notes are on the crystal's structure and ground state.", "In our tests on five chlorides and bromides, the gap in r²SCAN with a U was up to 1.5 eV too narrow. We have tested no fluoride, whose gap may be several eV too narrow.", "r²SCAN+U+rVV10 can choose the wrong magnetic order, or give one to a crystal that really has none."], "caution": "Some of these results are doubtful; see the notes after them.", "values": {"has_imaginary_modes": true, "most_imaginary_frequency_cm-1": -39, "most_imaginary_at": "q = (0, 1/2, 0)", "highest_frequency_cm-1": 448, "optical_frequencies_at_gamma_cm-1": [-29, 61, 66, 70, 84, 107, 111, 117, 123, 123, 143, 152, 159, 163, 185, 191, 195, 202, 212, 215, 232, 261, 264, 275, 280, 283, 317, 340, 348, 374, 374, 387, 391], "highest_longitudinal_frequency_at_gamma_cm-1": 447, "frequencies_at_zone_boundary_cm-1": {"q = (0, 1/2, 0)": [-39, 42, 45, 58, 59, 70, 70, 75, 102, 109, 122, 127, 138, 148, 154, 176, 182, 185, 191, 200, 219, 220, 221, 252, 256, 277, 279, 307, 317, 324, 332, 344, 381, 383, 396, 425], "q = (1/2, 1/2, 0)": [-37, 37, 53, 55, 64, 75, 82, 97, 109, 109, 114, 132, 135, 140, 143, 164, 175, 177, 190, 200, 207, 216, 236, 239, 263, 275, 292, 302, 315, 324, 326, 365, 372, 387, 395, 419], "q = (1/2, 1/2, 1/2)": [-14, 13, 53, 63, 70, 79, 94, 97, 107, 111, 113, 114, 123, 140, 152, 152, 176, 185, 186, 202, 221, 224, 225, 250, 259, 270, 290, 291, 319, 320, 327, 364, 377, 389, 389, 430], "q = (0, 0, 1/2)": [8, 18, 39, 40, 51, 70, 80, 92, 94, 113, 124, 132, 132, 143, 147, 160, 173, 186, 187, 198, 206, 210, 217, 245, 259, 270, 275, 285, 302, 324, 344, 349, 376, 391, 416, 418], "q = (1/2, 0, 0)": [12, 39, 48, 54, 71, 81, 84, 100, 102, 105, 109, 117, 143, 145, 169, 170, 181, 184, 192, 194, 205, 207, 220, 254, 256, 265, 270, 298, 319, 326, 327, 360, 372, 385, 410, 415], "q = (0, 1/2, 1/2)": [23, 42, 52, 66, 69, 69, 85, 86, 93, 102, 115, 134, 144, 151, 159, 167, 179, 184, 194, 196, 211, 214, 215, 253, 257, 278, 283, 305, 307, 317, 320, 359, 363, 388, 396, 441], "q = (1/2, 0, 1/2)": [43, 48, 56, 69, 73, 76, 83, 88, 96, 101, 109, 136, 140, 149, 163, 168, 177, 184, 189, 196, 204, 210, 223, 233, 244, 277, 285, 297, 307, 324, 326, 363, 375, 380, 402, 435]}, "dispersion_cm-1": {"(ζ, 0, 0)": {"ζ = 0": [-15, 0, 0, 0, 61, 70, 81, 84, 111, 111, 121, 123, 125, 143, 152, 159, 178, 189, 195, 202, 207, 212, 231, 232, 261, 265, 276, 280, 317, 331, 348, 372, 374, 386, 391, 416], "ζ = 1/8*": [-18, 10, 20, 33, 56, 73, 81, 87, 111, 112, 119, 122, 127, 145, 159, 162, 179, 184, 197, 200, 206, 214, 224, 238, 261, 266, 278, 284, 314, 330, 349, 355, 376, 387, 397, 416], "ζ = 1/4*": [-13, 22, 36, 52, 63, 70, 81, 95, 107, 111, 115, 121, 133, 149, 167, 168, 175, 185, 193, 201, 202, 215, 222, 235, 260, 272, 282, 299, 306, 326, 338, 352, 373, 386, 405, 417], "ζ = 1/2": [12, 39, 48, 54, 71, 81, 84, 100, 102, 105, 109, 117, 143, 145, 169, 170, 181, 184, 192, 194, 205, 207, 220, 254, 256, 265, 270, 298, 319, 326, 327, 360, 372, 385, 410, 415]}, "(0, ζ, 0)": {"ζ = 0": [-22, 0, 0, 0, 62, 67, 70, 84, 111, 114, 119, 123, 140, 152, 159, 160, 170, 185, 195, 202, 211, 215, 232, 239, 261, 272, 280, 283, 309, 317, 348, 373, 374, 383, 391, 419], "ζ = 1/4*": [-30, 24, 29, 46, 60, 67, 72, 81, 97, 112, 122, 130, 140, 148, 157, 169, 175, 191, 194, 199, 212, 215, 224, 254, 259, 268, 282, 291, 312, 320, 341, 360, 379, 384, 392, 422], "ζ = 1/2": [-39, 42, 45, 58, 59, 70, 70, 75, 102, 109, 122, 127, 138, 148, 154, 176, 182, 185, 191, 200, 219, 220, 221, 252, 256, 277, 279, 307, 317, 324, 332, 344, 381, 383, 396, 425]}, "(0, 0, ζ)": {"ζ = 0": [-26, 0, 0, 0, 66, 70, 71, 84, 111, 116, 121, 123, 130, 143, 152, 159, 178, 185, 195, 202, 206, 212, 220, 232, 261, 264, 280, 282, 313, 317, 348, 370, 374, 383, 391, 423], "ζ = 1/4*": [-16, 14, 18, 41, 60, 66, 75, 82, 104, 117, 122, 125, 135, 141, 153, 156, 177, 183, 194, 201, 204, 213, 218, 240, 256, 271, 278, 283, 308, 321, 347, 355, 376, 391, 400, 423], "ζ = 1/2": [8, 18, 39, 40, 51, 70, 80, 92, 94, 113, 124, 132, 132, 143, 147, 160, 173, 186, 187, 198, 206, 210, 217, 245, 259, 270, 275, 285, 302, 324, 344, 349, 376, 391, 416, 418]}}, "density_of_states": {"bin_width_cm-1": 25, "percent_of_modes": [1, 5, 8, 7, 8, 7, 7, 9, 8, 4, 6, 5, 6, 4, 5, 5, 3, 1], "percent_imaginary": 1.7}, "mean_frequency_cm-1": null, "zero_point_energy_meV_per_atom": null, "vibrational_entropy_J_per_K_mol_atoms": null, "isochoric_heat_capacity_J_per_K_mol_atoms": null}, "structure": {"cell": {"a": 4.481, "b": 5.955, "c": 7.242, "alpha": 91.13, "beta": 105.02, "gamma": 87.89}, "sites": [["Ba", "1a", 0, 0, 0], ["Mn", "1b", 0, 0, 0.5], ["Sn", "2i", 0.388, 0.4416, 0.7176], ["F", "2i", 0.0446, 0.7141, 0.2899], ["F", "2i", -0.0284, 0.7516, 0.6881], ["F", "2i", 0.4418, 0.0695, 0.6757], ["F", "2i", 0.5085, 0.7145, 0.0038]], "relaxed_in": "r²SCAN+U+rVV10 (U = 1.7 eV on Mn)", "starting_structure": "a calculated one from the Alexandria database"}, "ground_state": {"method": "r²SCAN+U+rVV10", "program": "our DFT code", "energy_above_hull_meV_per_atom": 76, "magnetic_order": "antiferromagnetic"}, "notes_on_the_results": {"notes": ["For the interpolation, each force constant, apart from the dipoles' part, which is summed by Ewald's method, is shared among its pair's periodic images, with weights that fall as the seventh power of their distance, and the shares are then adjusted to meet Born and Huang's conditions of rotational invariance and zero stress. That leaves the modes at the superlattice's own wavevectors as they were calculated.", "There are imaginary modes at 4 of the 8 wavevectors that were calculated. The lowest calculated mode is 39i cm⁻¹ at q = (0, 1/2, 0). It has 42% of its kinetic energy on Ba, 22% on F, 20% on Sn and 15% on Mn. So the crystal would distort at 0 K, unless zero-point motion prevents it. Heat can make such a structure stable, which harmonic phonons can't show.", "The sums over the modes don't count as values, since they need every mode to be real. With every imaginary mode, which is 1.7% of all, taken as a real one of the same size, the sums over the zone give a mean frequency of 200 cm⁻¹, a zero-point energy of 37.1 meV per atom, and at 298 K an entropy of 32.6 and a heat capacity of 22.7 J/(K·mol of atoms).", "The forces are those of its calculated antiferromagnetic order at 0 K.", "The dispersion's lines are in the reciprocal axes of the conventional cell, and run from Γ up to the wave that doubles the primitive cell. A point with * is interpolated, which is least sure for the lowest branches, and can make a real mode imaginary, or an imaginary one real. At ζ = 0 the longitudinal modes have their shift for that direction. On a superlattice under 10 Å across, a low mode with * can be off by half or more, as one was in our test of HfVGe.", "The remaining notes are on the crystal's structure and ground state.", "The crystal's relaxation moved far from the starting structure."]}, "run_times": {"this_property": ["Our DFT code, r²SCAN+U+rVV10 single point, 178 runs (spin-polarised): from 7 s (24 atoms, 24 k-points) to 61 s (48 atoms, 12 k-points) on 16 vCPUs, summing to 74 min.", "Our DFT code, PBEsol+U single point (24 atoms, 36 k-points, spin-polarised): 14 s on 16 vCPUs (Intel Xeon).", "Our DFT code, PBEsol+U relaxation, 2 runs (24 atoms, spin-polarised): 23 s (36 k-points, 10 steps) and 49 s (120 k-points, 2 steps) on 16 vCPUs.", "Our DFT code, PBEsol+U single point with band energies, 2 runs (24 atoms, 120 k-points, spin-polarised): 42 s (bands at 28 k-points) and 53 s (bands at 125 k-points) on 16 vCPUs (Intel Xeon).", "Our DFT code, PBEsol+U DFPT permittivity and Born charges with their ground state (24 atoms, 3×3×3 k-mesh, further k-points of its own for the field's response, spin-polarised): 85 s on 16 vCPUs (Intel Xeon).", "phonopy, phonon spectrum and thermal properties from given force constants (12 atoms): 5 s on 4 vCPUs (AMD EPYC).", "phonopy, phonon spectrum and thermal properties from given force constants (12 atoms): 38 s on 1 vCPU (Intel Xeon).", "phonopy, phonon density of states from given force constants (12 atoms): 14 s on 1 vCPU (Intel Xeon).", "phonopy, phonon dispersion from given force constants (12 atoms): 1 s on 1 vCPU (Intel Xeon).", "Together these used 21 vCPU-hours."]}}